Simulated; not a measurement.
{"formula": "C9H9NO2", "space_group": "P-1", "property": "relaxed structure and formation energy", "method": {"name": "r²SCAN+rVV10", "program": "dft", "known_error": "On molecular and organic crystals with hydrogen in our tests, none with a Hubbard U, it put 14 formation energies 0.1 eV per atom below their measured enthalpies, and made volumes 5% too small, on average. Its competing phases and elements may have used any of our builds. Put on one zero, their energies agreed within 0.13 meV per atom in nine of ten, but about one magnetic run in fifty ended in another state."}, "notes": ["The hull is built from a list of measured and predicted phases of these elements, in the same method. Most of those were relaxed by a learned potential and then loosely by DFT, which in a few left the potential's cell as it was.", "The formation energy leaves out zero-point energy, which matters with so much hydrogen, and in our tests those of compounds rich in N–H bonds lay 0.06 to 0.19 eV per atom below their measured enthalpies.", "The cohesive energy is relative to free atoms, and not to free molecules.", "An organic compound can lie far above the hull and still keep, since its bonds change only over high barriers.", "The groups are judged by their atoms' distances, and leave out bonds to metals.", "A label such as C1 counts that element's sites, in the structure's order.", "The formation energy is relative to graphite, H₂ molecules, O₂ molecules and N₂ molecules.", "Our list of phases has no other structure of this formula, so none was compared.", "In a crystal of molecules, the gap in r²SCAN+rVV10 was typically 35 to 45% narrower than by G₀W₀ in our tests."], "values": {"formation_energy_eV_per_atom": -0.225, "energy_above_hull_meV_per_atom": 183, "cohesive_energy_eV_per_atom": 5.03, "band_gap_eV": 3.27, "gap_is_direct": true, "least_direct_gap_eV": 3.27, "density_g_per_cm3": 1.48, "volume_Å3_per_atom": 8.72, "magnetic_order": "none", "covalent_groups_of_non_metals_per_formula_unit": {"C9H9NO2": 1}, "dimensions_of_bonding": 0, "is_polar": false, "nearest_neighbours_Å": {"H–N": 1.03, "C–H": 1.08, "C–O": 1.24, "C–C": 1.39}, "neighbours": {"C1": "3 H at 1.09 Å and 1 O at 1.43 Å", "C2, C4 and C7": "1 H at 1.08 to 1.09 Å and 2 C at 1.39 to 1.40 Å (C–C–C 117 to 122°)", "C3": "1 O at 1.35 Å and 2 C at 1.39 and 1.40 Å", "C5 and C8": "3 C at 1.39 to 1.49 Å", "C6": "2 H at 1.09 and 1.10 Å (108° apart), 1 N at 1.45 Å and 1 C at 1.49 Å (N–C–C 102°)", "C9": "1 O at 1.24 Å, 1 N at 1.36 Å and 1 C at 1.48 Å", "H1, H2, H3, H4, H5, H6, H7 and H8": "1 C at 1.08 to 1.10 Å", "H9": "1 N at 1.03 Å, facing 1 O at 1.83 Å (N–H···O 167°)", "O1": "2 C at 1.35 and 1.43 Å (117° apart)", "O2": "1 C at 1.24 Å", "N": "1 H at 1.03 Å and 2 C at 1.36 and 1.45 Å (C–N–C 113°)"}, "lowest_mixture_of_other_formulas": [{"formula": "C", "share_of_atoms": 0.405}, {"formula": "NH3·H2O", "space_group": "Pbca", "share_of_atoms": 0.333, "formation_energy_eV_per_atom": -0.675}, {"formula": "H2O", "space_group": "R-3", "share_of_atoms": 0.143, "formation_energy_eV_per_atom": -1.067, "structure_is_from": "the Materials Project"}, {"formula": "CH4", "space_group": "I-43m", "share_of_atoms": 0.119, "formation_energy_eV_per_atom": -0.258, "structure_is_from": "the Materials Project"}], "energy_above_that_mixture_meV_per_atom": 183}, "measured": ["Measured at 150 K: a = 7.264 Å, b = 7.894 Å, c = 8.328 Å, α = 104.84°, β = 114.46° and γ = 103.62° (Smith et al., Chemical communications (Cambridge, England), 2010; COD 7105442). The relaxed volume is 5.4% smaller. In the measured cell, the relaxed fractional coordinates put every atom but H within 0.09 Å of its measured place, and every H within 0.24 Å. A measured place of H is often rough, above all where it was found with X-rays, which hardly see H and put it too near the atom that it is bonded to.", "Measured: volume 9.20 Å³/atom (150 K, diffraction)."], "structure": {"cell": {"a": 7.076, "b": 7.617, "c": 8.283, "alpha": 104.44, "beta": 115.01, "gamma": 101.88}, "sites": [["C", "2i", 0.0157, 0.0113, 0.2498], ["C", "2i", 0.1402, 0.3458, 0.7226], ["C", "2i", 0.1529, 0.3311, 0.8914], ["C", "2i", 0.2271, 0.5268, 0.7197], ["C", "2i", 0.2526, 0.5008, 0.054], ["C", "2i", 0.29, 0.5271, 0.2512], ["C", "2i", 0.3279, 0.6966, 0.8818], ["C", "2i", 0.3375, 0.6784, 0.0477], ["C", "2i", 0.4308, 0.8287, 0.2406], ["H", "2i", 0.0693, 0.1249, 0.2046], ["H", "2i", 0.0614, 0.2175, 0.5926], ["H", "2i", 0.1135, 0.9687, 0.7156], ["H", "2i", 0.1582, 0.0122, 0.3746], ["H", "2i", 0.1337, 0.4759, 0.2513], ["H", "2i", 0.2133, 0.5333, 0.5859], ["H", "2i", 0.3959, 0.4489, 0.3155], ["H", "2i", 0.3977, 0.8351, 0.878], ["H", "2i", 0.431, 0.8129, 0.4868], ["O", "2i", 0.0741, 0.1654, 0.9115], ["O", "2i", 0.4795, 0.9941, 0.7066], ["N", "2i", 0.401, 0.7356, 0.3524]], "relaxed_in": "r²SCAN+rVV10", "before_relaxation": {"source": "a measured one from the Crystallography Open Database", "space_group": "P-1", "cell": {"a": 7.264, "b": 7.894, "c": 8.328, "alpha": 104.84, "beta": 114.46, "gamma": 103.62}, "sites": [["C", "2i", 0.0053, 0.0036, 0.2382], ["C", "2i", 0.1449, 0.3454, 0.7257], ["C", "2i", 0.1575, 0.3357, 0.8946], ["C", "2i", 0.2295, 0.5205, 0.7203], ["C", "2i", 0.2544, 0.5056, 0.0556], ["C", "2i", 0.2889, 0.5365, 0.2524], ["C", "2i", 0.328, 0.6898, 0.8796], ["C", "2i", 0.3375, 0.6774, 0.0468], ["C", "2i", 0.4292, 0.8299, 0.2384], ["H", "2i", 0.054, 0.1076, 0.2027], ["H", "2i", 0.0781, 0.2319, 0.6135], ["H", "2i", 0.1095, 0.9846, 0.7322], ["H", "2i", 0.1299, 0.0098, 0.3515], ["H", "2i", 0.1477, 0.4902, 0.249], ["H", "2i", 0.2192, 0.5236, 0.6037], ["H", "2i", 0.383, 0.4734, 0.3141], ["H", "2i", 0.3862, 0.8086, 0.8753], ["H", "2i", 0.4401, 0.8043, 0.4715], ["O", "2i", 0.08, 0.1746, 0.9187], ["O", "2i", 0.4821, 0.9967, 0.7109], ["N", "2i", 0.398, 0.7422, 0.3501]]}}, "notes_on_the_results": {"notes": ["DFT reaches this structure both by itself and after a learned potential has taken the relaxation's first steps. No distortion of lower symmetry was looked for, except any that an order of spins or orbitals brings, so the crystal may be unstable against one.", "Its volume ends 5% smaller than in the measured structure from which it began. The calculation leaves out thermal and zero-point expansion.", "The strongest bonds, judged by their lengths, form separate C₉H₉O₂N groups, and the shortest contact between those is H–O at 1.83 Å. Between atoms other than H it is O–N at 2.84 Å.", "No moments survive from a start with parallel spins.", "The band gap is direct, at the zone-boundary point k = (0.5, −0.5, 0). Here k is in the reciprocal axes of the conventional cell."]}, "run_times": {"relaxation_and_ground_state": ["The learned potential PET-MAD, first guess at the structure, which DFT may not use (42 atoms): 34 s on 4 vCPUs (AMD EPYC).", "r²SCAN+rVV10 single point, 2 runs (42 atoms, spin-polarised): 16 s (36 k-points) and 20 s (3×3×3 k-mesh) on 16 vCPUs (Intel Xeon).", "r²SCAN+rVV10 relaxation, 5 runs (42 atoms): from 14 s (3×3×3 k-mesh, 15 steps) to 25 s (120 k-points, 2 steps) on 16 vCPUs, summing to 92 s.", "r²SCAN+rVV10 single point with band energies, 2 runs (42 atoms, 36 k-points): 10 s (bands at 7 k-points) and 22 s (bands at 124 k-points) on 16 vCPUs (Intel Xeon).", "Together these used 45 vCPU-minutes."]}}